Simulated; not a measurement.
{"step": "CH2NCCH* → CHCNCH* + H*", "face": "Ru(10-11)", "about": "Part of a network of reactions for the thermal atomic layer deposition of Ru on itself. The slab was cut from the crystal at rev-vdW-DF2's lattice (a = 2.711, c = 4.276 Å), and is 6.5 Å thick, with its lowest 50% of atoms held. In rev-vdW-DF2 its surface energy is 10% above that of the lowest face that was tried, (0001). In rev-vdW-DF2's tests of this slab with Cl, CO and an adatom, a finer k-mesh than the energies' moved an energy of adsorption by up to 0.02 eV (1.0%), a wider cell (where the site was the same) by 0.008 eV (0.4%), and more held layers by 0.09 eV (4.8%), where the percentages are of those energies' mean size.", "method": "Plane-wave PAW DFT in our DFT code. rev-vdW-DF2 made the structures and vibrations, from starts that learned potentials proposed, and r²SCAN+rVV10, optB88-vdW and RPBE are single points on those structures. optB88-vdW is close kin to rev-vdW-DF2, so their agreement shows little, and RPBE has no dispersion, so it binds large fragments too weakly. A star marks what is adsorbed. Each fragment is alone in its cell on a clean face, where a film that grows is crowded and rough. Energies are electronic, with no zero-point energy unless they say so. The slab is Ru56, with its lowest 28 atoms held, in a cell of 0.93 nm² by 22.5 Å, with a dipole correction. Its k-mesh is 2×2 shifted for structures and 3×3 for energies, which are extrapolated from a Gaussian smearing of 0.2 eV. Each energy had a search for lower electronic states. rev-vdW-DF2's also tested for a magnet, and the other methods have spin only where it found one. Wavenumbers are with the slab held still, so by the reduced mass the stretch of a bond to one of its atoms is too low, by up to about half where that atom is much the lighter. Reactants and products are each at their lowest found, and apart, from runs that aren't among those timed here. Free molecules and solids were relaxed in rev-vdW-DF2 too, in cells and meshes of their own, and each method has one cutoff for them and the slab. Atoms count as bonded within 1.22 times the sum of their covalent radii plus 0.1 Å, and hollows of different stacking aren't told apart.", "search": "The learned potential PET-MAD began 18 scans and 40 guesses with the bonds half made, and refined the lowest, which it also tried at 24 other places. Another learned potential climbed from 32 copies of the lowest tops. DFT tried 3 of the lowest paths, and a lower one may exist. Moves between sites and conformers are taken to be faster than the step. One calculator jumped between all these structures, which is the likely cause of any warning on its trajectory's energy.", "known_errors": ["Against 15 barriers of small molecules on Ru, Rh, Ir and NiAl, derived from measurements (three are those of functionals that match molecular beams, one of them RPBE), the mean absolute error was 0.41 eV (46% of the mean size) in rev-vdW-DF2, 0.50 (55%) in r²SCAN+rVV10, 0.35 (39%) in optB88-vdW and 0.16 (18%) in RPBE. On average rev-vdW-DF2 put the 7 from the gas 0.56 eV (77%) too low, the 5 splittings on the surface 0.29 eV (31%) too low and the 3 recombinations 0.28 eV (22%) too high. In rev-vdW-DF2, 29 differences between them of over 0.2 eV (0.87 on average) were 58% off, and 86% had the right sign. So rev-vdW-DF2 missed our pass mark (0.2 eV and 25%, with differences under 50% off and 85% right in sign). RPBE met it. Trends between faces are barely tested. No measured case had a halogen, a precursor or a large ligand, or was on Mo or a silicide.", "A random 162 steps were searched again on PET-MAD alone, about three times as hard and from another seed. In rev-vdW-DF2 its top was over 0.1 eV lower (about 14% of a typical barrier) in 24, and that much higher in 11. Only 10 of the lower ones were converged saddles that lead to the products, and those were at most 0.5 eV lower.", "As a test of the program alone, VASP made r²SCAN+rVV10 single points on the same structures for 1099 steps of smaller fragments without spin. Its barriers differed from our DFT code's by a mean 0.004 eV (0.6% of their mean size), and by at most 0.03."], "outcome": "The top is a saddle that was converged on DFT's forces, with a negative curvature along its mode. DFT relaxations from its two sides gave the structures before and after it. Those could stop at 0.05 eV/Å, so either may be a shelf and no true minimum.", "top_above_the_reactants_eV": {"rev-vdW-DF2": 0.74, "r²SCAN+rVV10": 0.72, "optB88-vdW": 0.77, "RPBE": 0.72, "range": "0.05 eV, 7% of their mean size (0.05 eV without RPBE)"}, "top_above_the_free_molecule_eV": {"rev-vdW-DF2": -3.87, "r²SCAN+rVV10": -4.31, "optB88-vdW": -3.6, "RPBE": -2.51, "range": "1.80 eV, 50% of their mean size (0.71 eV without RPBE)", "signs": "agree"}, "reaction_energy_eV": {"rev-vdW-DF2": 0.11, "r²SCAN+rVV10": 0.0, "optB88-vdW": 0.18, "RPBE": 0.17, "range": "0.18 eV, 157% of their mean size (0.18 eV without RPBE)", "signs": "too near zero to tell"}, "rates": {"about": "By transition-state theory, at kT/h over the highest in free energy of the top and the two sides, with no tunnelling, diffusion or count of equivalent paths. Where two fragments meet, a constant is per site, and is to be multiplied by both coverages. The adsorbate's atoms vibrate harmonically on a rigid slab, with imaginary modes and those under 50 cm⁻¹ raised to that, which understates the entropy of what is loosely bound.", "°C": [200, 300, 400], "forward": {"rev-vdW-DF2_zero_point_change_to_the_top_eV": -0.17, "rev-vdW-DF2_prefactor_over_the_top_at_300_°C_per_s": "1.4e+13", "log10_rate_constant_per_s": {"rev-vdW-DF2": [7.0, 8.1, 8.9], "r²SCAN+rVV10": [7.2, 8.3, 9.1], "optB88-vdW": [6.6, 7.8, 8.6], "RPBE": [7.1, 8.2, 9.0], "range": [0.6, 0.5, 0.5], "range_without_RPBE": [0.6, 0.5, 0.5]}}, "backward": {"rev-vdW-DF2_zero_point_change_to_the_top_eV": 0.01, "rev-vdW-DF2_prefactor_over_the_top_at_300_°C_per_s": "1.2e+13", "log10_rate_constant_per_s": {"rev-vdW-DF2": [6.3, 7.5, 8.4], "r²SCAN+rVV10": [5.3, 6.7, 7.7], "optB88-vdW": [6.6, 7.7, 8.6], "RPBE": [7.0, 8.1, 8.9], "range": [1.7, 1.4, 1.2], "range_without_RPBE": [1.3, 1.0, 0.9]}}, "from_the_gas": {"about": "Of an ideal gas that is trapped at every collision, and then either leaves or takes this step, on 15 sites a nm².", "collisions_per_site_and_s_at_10_Pa": [11000.0, 10000.0, 9300.0], "log10_chance_per_collision": {"rev-vdW-DF2": [0.0, 0.0, 0.0], "r²SCAN+rVV10": [0.0, 0.0, 0.0], "optB88-vdW": [0.0, 0.0, 0.0], "RPBE": [0.0, 0.0, 0.0], "range": [0.0, 0.0, 0.0], "range_without_RPBE": [0.0, 0.0, 0.0]}}}, "in_rev-vdW-DF2": {"apart": {"CH2NCCH*": "C to 2 Ru (×2); N to 2 Ru; C to 1 Ru", "CHCNCH*": "C to 2 Ru (×2); N to 1 Ru; C to 3 Ru", "H*": "H to 3 Ru"}, "along_the_path": {"before": {"eV_against_the_top_on_the_structures_mesh": -0.23, "parting_C5–H6_Å": 1.16, "bonded": "C to 2 Ru (×3); N to 1 Ru; H to 1 Ru"}, "top": {"eV_against_the_top_on_the_structures_mesh": 0.0, "parting_C5–H6_Å": 1.58, "bonded": "C to 2 Ru (×3); N to 1 Ru; H to 1 Ru"}, "after": {"eV_against_the_top_on_the_structures_mesh": -0.47, "parting_C5–H6_Å": 2.69, "bonded": "C to 2 Ru (×3); N to 1 Ru; H to 2 Ru"}}, "at_the_top": {"bonds_to_the_slab_Å": {"C1–Ru(s)": [2.04, 2.17], "C3–Ru(s)": [2.1, 2.12], "N4–Ru(s)": [2.33], "C5–Ru(s)": [2.07, 2.21], "H6–Ru(s)": [1.68]}, "own_bonds_Å": {"C1–H2": 1.1, "C1–C3": 1.42, "C3–N4": 1.38, "N4–C5": 1.36, "C5–H7": 1.1}, "bader_charge_e": -0.91, "bader_charges_e": {"C1": -0.33, "H2": 0.07, "C3": 0.14, "N4": -1.03, "C5": 0.21, "H6": -0.05, "H7": 0.07}, "work_function_eV": {"clean": 5.2, "with_it": 4.98}, "d_band_centre_of_the_bonded_atoms_when_clean_eV": -1.38, "largest_move_of_a_slab_atom_Å": 0.15, "wavenumbers_cm-1": "779i 148 215 262 288 349 450 475 540 589 610 722 862 901 1008 1194 1199 1272 1779 2989 3025", "structure_Å": "C1 0.00 0.00 1.51; H2 0.28 0.54 2.42; C3 -1.29 -0.57 1.33; N4 -2.45 -0.19 1.98; C5 -3.60 -0.87 1.73; H6 -3.39 -2.44 1.69; H7 -4.38 -0.76 2.49; Ru(s) -0.94 0.72 -0.31; Ru(s) 1.30 -0.67 0.08; Ru(s) -1.01 -2.00 -0.19; Ru(s) -3.62 0.68 0.15; Ru(s) -3.67 -2.10 0.07"}}, "notes": ["No barrier was sought between the gas and its adsorbed state."], "run_times": ["a search for a fragment's poses with the learned potential PET-MAD (63 atoms): 257 s on 16 vCPUs (AMD EPYC).", "a search for a step's saddles with the learned potential PET-MAD (63 atoms): 1,519 s on 16 vCPUs (Intel Xeon).", "rev-vdW-DF2 search for a saddle and its ends in our DFT code, with the learned potential PET-MAD choosing the steps (63 atoms): 496 s on 16 vCPUs (AMD EPYC).", "rev-vdW-DF2 relaxation of a slab in our DFT code (56 atoms): 27 s on 16 vCPUs (AMD EPYC).", "rev-vdW-DF2 single point on a slab in our DFT code, with a search for lower electronic states, 3 runs (56 to 63 atoms): 19 to 432 s each on 16 vCPUs (AMD EPYC, Intel Xeon).", "r²SCAN+rVV10 single point on a slab in our DFT code, with a search for lower electronic states, 2 runs (56 to 63 atoms): 134 to 427 s each on 16 vCPUs (AMD EPYC, Intel Xeon).", "optB88-vdW single point on a slab in our DFT code, with a search for lower electronic states, 2 runs (56 to 63 atoms): 45 to 88 s each on 16 vCPUs (AMD EPYC, Intel Xeon).", "RPBE single point on a slab in our DFT code, with a search for lower electronic states, 2 runs (56 to 63 atoms): 35 to 65 s each on 16 vCPUs (AMD EPYC, Intel Xeon).", "searches for saddles and their ends with a learned potential, and not DFT (63 atoms): 13 s on one shared H100.", "rev-vdW-DF2 force constants of an adsorbate by finite differences in our DFT code, 2 runs (63 atoms): 449 to 568 s each on 16 vCPUs (Intel Xeon)."]}